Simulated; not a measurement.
{"formula": "C20H8O6", "space_group": "I4_1md", "property": "band gap", "method": {"name": "HSE06, without phonons or spin–orbit coupling, but for the values that name the coupling", "program": "dft", "known_error": ""}, "notes": ["HSE06's band edges were sought on its k-mesh, at points where the ground state's bands lie at or near their edges, and where its own levels pointed to a narrower gap. So a place that symmetry doesn't fix is usually taken from those bands, and is only rough.", "Coordinates of k are in the reciprocal axes of the conventional cell."], "values": {"band_gap_eV": 2.68, "gap_type": "indirect, but nearly direct", "valence_top_at": "zone-boundary point k = (0.5, 0, 0.5)", "conduction_bottom_at": "near k = (0.28, 0.28, 0)", "least_direct_gap_eV": 2.71, "least_direct_gap_at": "zone-boundary point k = (0.5, 0, 0.5)", "band_gap_with_spin_orbit_eV": 2.68}, "structure": {"cell": {"a": 10.635, "c": 12.569}, "sites": [["C", "8b", 0, 0.0629, 0], ["C", "8b", 0, 0.0631, 0.1985], ["C", "8b", 0, 0.1222, 0.3084], ["C", "8b", 0, 0.1363, 0.0995], ["C", "16c", 0.063, 0.1862, 0.717], ["C", "16c", 0.0633, 0.3876, 0.6139], ["C", "16c", 0.1356, 0.2922, 0.6716], ["H", "8b", 0, 0.1175, 0.9273], ["H", "8b", 0, 0.2243, 0.308], ["H", "16c", 0.1191, 0.1133, 0.7546], ["O", "8b", 0, 0.2513, 0.0988], ["O", "16c", 0.1991, 0.2492, 0.4357]], "relaxed_in": "r²SCAN+rVV10", "starting_structure": "a measured one from the Crystallography Open Database"}, "ground_state": {"method": "r²SCAN+rVV10", "program": "dft", "energy_above_hull_meV_per_atom": 374, "band_gap_eV": 1.68, "magnetic_order": "none"}, "notes_on_the_results": {"notes": ["Spin–orbit coupling doesn't change the gap in r²SCAN on this structure, and so is taken not to change HSE06's.", "The remaining notes are on the crystal's structure and ground state.", "Its volume ends 5% smaller than in the measured structure from which it began. The calculation leaves out thermal and zero-point expansion."]}, "run_times": {"this_property": ["HSE06 single point with band energies (68 atoms, 16 k-points, bands at 3 k-points): 35 s on 32 vCPUs (AMD EPYC).", "r²SCAN single point (68 atoms, 16 k-points): 19 s on 4 vCPUs (AMD EPYC).", "r²SCAN single point (68 atoms, 75 k-points): 15 s on 16 vCPUs (AMD EPYC).", "r²SCAN single point with band energies, 3 runs (68 atoms, 16 k-points): from 15 s (bands at 26 k-points) to 37 s (bands at 27 k-points) on 16 vCPUs, summing to 70 s.", "r²SCAN+SOC single point with band energies (68 atoms, 16 k-points, with a search for the band edges over many further k-points): 1.8 min on 16 vCPUs (AMD EPYC).", "Together these used 71 vCPU-minutes.", "Of these, the runs added for a study of the band edges with spin–orbit coupling (methods run: r²SCAN, r²SCAN+SOC) used 52 vCPU-minutes.", "A calculation may also rest on runs that weren't added for it."]}}